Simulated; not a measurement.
{"material": "amorphous As₁₈Ge₁₇Sb₉Se₅₆", "family": "selector and phase-change alloys", "design": {"base": "Se", "second": "Sb", "second_percent": 9, "third": "As", "third_percent": 18, "fourth": "Ge", "fourth_percent": 17}, "nominal_atomic_percent": {"As": 18.0, "Ge": 17.0, "Sb": 9.0, "Se": 56.0}, "method": "One cell of this glass, which learned potentials quenched from the melt and DFT then relaxed. One cell's values scatter about the glass's. The melts were cooled under a load, which was chosen to bring six trial glasses near their measured densities. So fast a quench leaves more disorder than a real glass has, and the composition may really crystallise or unmix. VASP then calculated the cells in r²SCAN+rVV10 at one k-point, without spin. A cell counts as relaxed if no force is over 0.15 eV/Å. A learned potential proposes how the ions follow a strain or a field, and directions in which it slides are pinned. That can leave one cell's modulus a fifth too high. The moduli are Voigt's averages, an upper bound. Neighbours are counted within 0.4 Å of the sum of their covalent radii but not across four-membered rings, and their means are over the atoms. The mean bond length averages each kind of bond's median. The formation energy is from the elements' crystals and molecules, whose runs had their own cutoff and k-meshes, with no correction. The electrons' responses are plain r²SCAN's. The spectrum is of independent electrons on a finer mesh, with the empty bands raised by HSE06's shift. Tauc's line is fitted where α is 100,000 to 400,000 per cm. The index is at 1550 nm, from that spectrum alone. The index leaves out the defects' absorption, below the Tauc gap or under 0.25 eV in r²SCAN. A nearly gapless cell's index can be a fifth from the others'.", "check_against_measurements": {"summary": "Against measurements on chalcogenide films and glasses, this method's mean error, and its root-mean-square error in a change, were: density 3% low and 4% (32 cases, and 1 with no value); Young's modulus 14% low and 20% (32 cases); index 7% high and 11% (18 cases); dielectric constant κ 4% high and 24% (8 cases, and 2 with no value); Tauc gap 22% low and 29% (27 cases). Over amorphous materials of all sorts, they were 1% high and 2% for 50 bond lengths, and 1% high and 13% for 53 coordination numbers. Between like materials the Tauc gap did no better than predicting no change. There were too few cases to judge dielectric constant κ. No formation energy or thermal conductivity was compared.", "properties": {"density": {"bar": "met", "least_change_taken_as_resolved": "10%"}, "Young's modulus": {"bar": "missed, with an error in a change of 20%, against a bar of 13% and 44% for predicting no change", "least_change_taken_as_resolved": "22%"}, "refractive index": {"bar": "missed, with an error in a change of 11%, against a bar of 3.5% and 22% for predicting no change", "least_change_taken_as_resolved": "13%"}, "mean bond length": {"bar": "missed, with an error in a change of 2.7% among films, against a bar of 2% and 22% for predicting no change", "least_change_taken_as_resolved": "4%"}, "mean coordination number": {"bar": "missed, with an error in a change of 13% (15% among films), against a bar of 10% and 69% for predicting no change", "least_change_taken_as_resolved": "17%"}}, "failed": {"Tauc gap, between like materials": "an error in a change of 29%, against a bar of 9% and 24% for predicting no change"}}, "atoms_in_the_cell": {"As": 19, "Ge": 17, "Sb": 9, "Se": 57}, "density_g_per_cm3": 4.521, "youngs_modulus_gpa": 21.911, "mean_coordination": 2.667, "mean_bond_length_angstrom": 2.458, "formation_energy_ev_per_atom": -0.126, "static_dielectric_constant": 12.404, "refractive_index": 2.93, "tauc_gap_ev": 1.266, "bulk_modulus_gpa": 14.728, "shear_modulus_gpa": 8.75, "electronic_dielectric_constant": 8.475, "hse06_gap_between_levels_at_gamma_ev": 1.31, "failures": [], "structure_from_the_learned_potential": {"cubic_cell_side_angstrom": 14.468, "positions_angstrom": {"As": [[9.386, 6.823, 10.591], [12.244, 10.919, 0.9], [4.283, 11.246, 4.814], [9.382, 12.389, 3.057], [11.26, 13.978, 3.434], [0.44, 1.602, 11.811], [5.683, 8.753, 1.804], [11.309, 4.265, 1.995], [4.7, 0.078, 12.251], [10.487, 0.634, 5.501], [1.622, 13.798, 3.811], [2.703, 1.625, 3.711], [13.079, 9.428, 13.514], [2.912, 5.505, 3.601], [2.153, 7.5, 13.057], [2.002, 10.765, 5.618], [1.839, 5.527, 0.082], [1.456, 13.109, 6.18], [4.545, 6.32, 7.908]], "Ge": [[5.086, 6.475, 11.116], [12.511, 3.352, 5.447], [12.444, 9.275, 9.924], [8.081, 8.513, 4.407], [10.281, 6.205, 14.136], [7.613, 13.385, 8.693], [7.991, 12.258, 12.244], [12.084, 2.206, 13.423], [2.968, 13.763, 9.646], [3.204, 2.21, 0.136], [4.616, 8.893, 4.037], [0.398, 9.108, 8.083], [8.515, 13.026, 0.762], [4.714, 3.009, 5.696], [8.035, 0.407, 5.345], [10.894, 10.57, 3.978], [0.993, 2.847, 5.053]], "Sb": [[7.115, 6.449, 1.445], [0.845, 10.919, 13.664], [6.026, 0.701, 2.169], [0.177, 5.476, 8.085], [13.625, 13.935, 8.741], [8.223, 10.175, 8.652], [11.342, 13.848, 10.491], [11.46, 3.28, 10.134], [7.133, 3.419, 9.827]], "Se": [[7.538, 10.015, 2.635], [2.883, 14.455, 13.864], [3.713, 1.418, 10.457], [13.819, 3.631, 12.633], [7.476, 12.711, 4.512], [3.405, 12.426, 2.9], [0.085, 8.25, 10.299], [13.085, 0.133, 12.676], [6.104, 4.455, 7.548], [13.017, 10.665, 8.043], [9.744, 12.376, 8.236], [9.265, 4.81, 9.118], [5.447, 2.714, 0.696], [10.767, 7.882, 8.901], [0.882, 12.93, 10.401], [14.399, 11.843, 1.436], [6.572, 4.82, 11.929], [11.239, 6.229, 11.956], [8.689, 7.905, 14.332], [3.419, 13.972, 7.293], [9.888, 9.337, 5.73], [6.195, 8.415, 5.829], [6.995, 0.827, 7.439], [1.515, 2.436, 1.778], [7.635, 14.22, 10.911], [6.888, 2.223, 4.203], [4.277, 12.436, 11.165], [10.064, 2.429, 12.257], [5.126, 5.041, 4.393], [12.17, 2.105, 1.299], [13.715, 1.328, 5.754], [8.679, 6.422, 3.519], [3.78, 5.95, 1.413], [9.308, 4.248, 0.622], [10.577, 1.276, 8.781], [4.561, 7.831, 12.959], [12.268, 4.62, 7.42], [6.169, 11.645, 8.071], [1.841, 8.885, 0.503], [10.294, 2.904, 4.748], [8.475, 0.857, 1.277], [11.904, 9.1, 2.472], [14.3, 7.468, 6.478], [2.814, 3.923, 12.984], [2.587, 7.748, 4.453], [7.933, 10.1, 11.262], [14.221, 1.944, 9.533], [10.029, 12.678, 13.462], [6.506, 12.246, 14.149], [12.4, 6.066, 0.749], [2.014, 3.911, 6.913], [12.346, 12.282, 4.799], [3.293, 5.539, 9.853], [14.006, 4.46, 3.965], [5.974, 7.718, 9.277], [2.546, 10.057, 7.859], [11.74, 10.514, 11.8]]}}, "structure_relaxed_by_dft": {"cubic_cell_side_angstrom": 14.473, "positions_angstrom": {"As": [[9.455, 6.748, 10.721], [12.153, 11.066, 0.956], [4.297, 11.304, 4.758], [9.553, 12.531, 3.079], [11.43, 14.046, 3.723], [0.487, 1.191, 11.827], [5.867, 8.79, 1.783], [11.315, 4.084, 2.097], [4.623, 0.05, 12.147], [10.49, 0.618, 5.759], [1.625, 13.818, 3.622], [2.731, 1.614, 3.7], [12.826, 9.531, 13.571], [2.984, 5.568, 3.429], [2.454, 7.592, 12.761], [2.024, 10.736, 5.588], [2.041, 5.653, 14.324], [1.369, 13.108, 6.009], [4.229, 6.11, 7.602]], "Ge": [[5.434, 6.88, 10.885], [12.623, 3.261, 5.545], [12.301, 9.299, 10.036], [8.204, 8.529, 4.448], [10.434, 6.089, 14.206], [7.55, 13.294, 8.65], [7.64, 12.283, 12.282], [12.321, 1.894, 13.591], [2.808, 13.952, 9.43], [3.199, 2.288, 0.096], [4.746, 8.941, 3.984], [0.379, 9.264, 8.247], [7.887, 12.685, 0.957], [4.812, 2.924, 5.599], [8.053, 0.419, 5.415], [10.904, 10.739, 4.132], [1.068, 2.711, 5.317]], "Sb": [[7.286, 6.404, 1.515], [0.646, 10.968, 13.463], [5.958, 0.743, 2.217], [0.424, 5.593, 8.228], [13.275, 13.919, 8.655], [7.988, 9.934, 8.846], [10.859, 13.907, 10.347], [11.612, 3.244, 10.273], [7.139, 3.508, 9.777]], "Se": [[7.724, 10.012, 2.647], [2.818, 0.069, 13.837], [3.484, 1.557, 10.268], [14.068, 3.302, 12.857], [7.675, 12.7, 4.602], [3.281, 12.216, 2.78], [0.033, 8.453, 10.489], [13.279, 14.278, 12.929], [6.108, 4.474, 7.461], [12.878, 10.653, 8.122], [9.765, 12.492, 8.28], [9.336, 4.834, 9.172], [5.447, 2.731, 0.664], [10.803, 7.777, 8.96], [0.725, 13.011, 10.184], [14.457, 11.693, 1.389], [6.573, 4.998, 11.824], [11.4, 6.117, 12.042], [8.842, 7.806, 14.352], [3.276, 14.121, 7.066], [9.959, 9.378, 5.835], [6.248, 8.365, 5.785], [6.834, 0.73, 7.435], [1.573, 2.548, 1.8], [7.521, 14.208, 10.84], [6.948, 2.262, 4.232], [4.023, 12.541, 10.957], [10.346, 2.048, 12.312], [5.155, 5.014, 4.27], [12.228, 1.929, 1.464], [13.616, 1.126, 5.694], [8.819, 6.402, 3.606], [3.894, 6.173, 1.262], [9.401, 4.116, 0.567], [10.322, 1.52, 8.813], [4.804, 8.203, 12.743], [12.59, 4.53, 7.561], [6.098, 11.564, 8.06], [1.87, 8.968, 0.148], [10.325, 2.927, 5.078], [8.334, 0.65, 1.322], [11.807, 9.261, 2.521], [14.411, 7.578, 6.645], [2.968, 3.951, 12.861], [2.7, 7.789, 4.339], [7.639, 10.08, 11.414], [13.953, 1.818, 9.635], [9.575, 12.567, 13.618], [5.77, 12.471, 13.701], [12.466, 5.913, 0.958], [2.37, 4.398, 6.89], [12.521, 12.273, 5.016], [3.46, 5.988, 9.853], [14.057, 4.338, 4.035], [6.764, 7.565, 9.048], [2.499, 10.268, 7.929], [11.369, 10.471, 11.859]]}}, "run_times": ["melt and quench on a learned NEP in LAMMPS, and an anneal on PET-MAD-S 1.6, 6 runs (98 to 102 atoms): 887 to 941 s each on 4 vCPUs (AMD EPYC).", "r²SCAN+rVV10 relaxation in VASP, 6 runs (98 to 102 atoms): 477 to 1,629 s each on 16 vCPUs (AMD EPYC, Intel Xeon).", "r²SCAN response to a field in VASP, 4 runs (98 to 102 atoms): 1,398 to 2,499 s each on 16 vCPUs (AMD EPYC, Intel Xeon).", "r²SCAN+rVV10 force constants in VASP, 4 runs (98 to 102 atoms): 349 to 712 s each on 16 vCPUs (AMD EPYC, Intel Xeon).", "r²SCAN+rVV10 elastic constants in VASP, 6 runs (98 to 102 atoms): 565 to 1,021 s each on 16 vCPUs (AMD EPYC).", "HSE06 levels in VASP, 4 runs (98 to 102 atoms): 146 to 227 s each on 16 vCPUs (AMD EPYC).", "r²SCAN optical spectrum in VASP, 4 runs (98 to 102 atoms): 363 to 698 s each on 16 vCPUs (AMD EPYC)."]}